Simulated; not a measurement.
{"formula": "Ba2Eu2Sb2O", "space_group": "I4/mmm", "property": "band gap", "method": {"name": "HSE06, without phonons or spin–orbit coupling", "program": "our DFT code", "known_error": "In our tests on three rock-salt chalcogenides of divalent europium, HSE06's gap was 1 to 1.5 eV narrower than the measured one, and we have no test on its other compounds."}, "notes": ["With divalent europium this gap depends on the code: VASP's is usually about 0.3 eV narrower than our DFT code's.", "HSE06 with spin–orbit coupling isn't set up here for magnets.", "Spin–orbit coupling, which is left out, may change this gap.", "Coordinates of k are in the reciprocal axes of the conventional cell.", "The remaining notes are on the crystal's structure and ground state.", "r²SCAN can make the volume of a compound of divalent Eu 5% too small."], "caution": "The crystal's structure or ground state is in some doubt; see the notes after the results.", "structure": {"cell": {"a": 4.983, "c": 17.763}, "sites": [["Ba", "4e", 0, 0, 0.1677], ["Eu", "4c", 0, 0.5, 0], ["Sb", "4e", 0, 0, 0.3709], ["O", "2a", 0, 0, 0]], "relaxed_in": "r²SCAN+rVV10", "starting_structure": "a calculated one, made by putting other elements into a structure from the Materials Project or the Crystallography Open Database and relaxing it with the learned potential PET-OMat"}, "values": {"band_gap_eV": 0.28, "gap_type": "direct", "valence_top_at": "zone-boundary point k = (0, 0, 1)", "conduction_bottom_at": "zone-boundary point k = (0, 0, 1)", "least_direct_gap_eV": 0.28, "band_gap_with_spin_orbit_eV": null}, "ground_state": {"method": "r²SCAN+rVV10", "program": "our DFT code", "energy_above_hull_meV_per_atom": 0, "band_gap_eV": 0.0, "band_gap_with_spin_orbit_eV": 0.0, "magnetic_order": "ferromagnetic", "kind_of_order_is_decided_in_this_method": false}, "notes_on_the_results": {"notes": ["Both edges belong to the majority spin.", "The remaining notes are on the crystal's structure and ground state.", "The magnetic order is undecided, since the lowest states are too close to rank with confidence.", "r²SCAN puts europium's filled 4f states too high, which often closes a gap, and then makes its magnetic order unreliable. In that functional the crystal's electrons nearly fill whole bands, so the real one may well be a semiconductor.", "Spin–orbit coupling takes the ground state's density of states at the Fermi level from 0.10 to 0.76 per eV per atom. So large a change may come from a sharp peak, and is then unreliable.", "r²SCAN+rVV10 can choose the wrong magnetic order in a metal."]}, "run_times": {"this_property": ["Our DFT code, HSE06 single point with band energies, 5 runs (7 atoms, 64 k-points, spin-polarised): from 18 s (bands at 3 k-points) to 48 s (bands at 6 k-points) on 16 vCPUs, summing to 2.8 min.", "Our DFT code, PBEsol+U single point, 2 runs (7 atoms, 16 k-points, spin-polarised): 6 to 8 s each on 4 vCPUs (AMD EPYC).", "Our DFT code, PBEsol+U search for the lowest filling of the orbitals (7 atoms, 16 k-points, spin-polarised, light settings): 8 s on 4 vCPUs (AMD EPYC).", "Together these used 46 vCPU-minutes."]}}